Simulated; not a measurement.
{"material": "amorphous Si₇₃C₂₇ at 2.321 g/cm³", "nominal_atomic_percent": {"C": 27.0, "Si": 73.0}, "how_its_cells_were_made": "Learned potentials (NEPs) cooled 6 melts of about 100 atoms (starting temperature 2900 to 3300 K) at 6.3 to 29 K/ps, at the stated density. Of several coolings of each, the amorphous one of lowest energy was annealed by the learned potential PET-MAD. The amorphous ones were 5 from the NEP fitted to PBEsol. VASP, in r²SCAN+rVV10 without spin, then relaxed each glass's atoms at 0 K. Springs hindered gas molecules from forming while it was hot. The density is an input. So fast a quench leaves far more dangling bonds than a real film has, and the composition may really crystallise or unmix.", "remarks": ["Some of these results are doubtful; see the notes after them."], "cell": "Number 4 of 5. One cell's values scatter about the glass's.", "atoms_in_the_cell": {"C": 27, "Si": 73}, "structure": {"method": "A learned potential's quench, last relaxed in r²SCAN+rVV10 by our DFT code.", "cubic_cell_side_angstrom": 11.932, "positions_angstrom": {"C": [[11.0, 4.89, 8.35], [6.66, 4.14, 11.01], [2.64, 8.95, 8.6], [3.6, 7.85, 11.64], [7.95, 7.53, 2.54], [9.92, 0.85, 1.34], [8.02, 0.65, 7.43], [9.0, 6.63, 7.11], [6.93, 10.44, 9.25], [2.81, 1.42, 11.33], [0.09, 7.76, 7.4], [11.67, 0.57, 10.63], [1.23, 6.51, 10.03], [9.77, 10.93, 8.69], [10.01, 3.2, 10.85], [8.58, 6.16, 10.4], [8.41, 0.66, 10.75], [11.93, 9.33, 10.21], [0.32, 2.78, 0.99], [0.46, 11.04, 7.72], [9.08, 3.55, 6.02], [0.75, 7.54, 0.93], [8.28, 3.67, 8.44], [0.98, 3.32, 9.97], [10.24, 5.67, 1.14], [10.18, 11.16, 5.37], [10.88, 1.89, 8.0]], "Si": [[11.19, 3.34, 9.26], [0.01, 6.21, 1.98], [3.09, 0.58, 4.9], [8.34, 3.79, 2.99], [7.2, 0.04, 3.47], [11.26, 0.16, 8.77], [8.4, 5.89, 1.79], [4.0, 11.35, 1.49], [7.34, 4.3, 5.39], [7.13, 0.73, 0.05], [2.87, 11.42, 11.3], [9.15, 9.17, 0.05], [10.04, 3.13, 4.49], [0.16, 6.26, 8.51], [3.67, 10.37, 9.34], [2.77, 5.23, 7.35], [0.78, 9.35, 8.45], [11.62, 1.27, 2.09], [10.97, 0.92, 4.63], [2.23, 10.28, 5.05], [5.49, 1.09, 4.78], [2.18, 2.66, 4.15], [5.78, 2.56, 11.62], [1.53, 7.05, 6.28], [0.99, 1.94, 11.23], [0.16, 2.04, 6.54], [6.3, 10.89, 1.57], [3.24, 8.65, 6.76], [0.29, 3.82, 4.96], [6.26, 1.19, 7.04], [11.0, 4.15, 0.2], [1.09, 4.9, 11.03], [9.92, 6.88, 11.58], [0.43, 10.95, 1.7], [6.55, 3.49, 7.62], [5.2, 3.42, 4.34], [9.06, 2.25, 7.45], [4.33, 0.45, 8.27], [4.48, 6.2, 8.68], [3.5, 3.5, 5.97], [9.98, 1.28, 11.36], [7.16, 8.69, 1.26], [7.33, 9.19, 7.96], [10.49, 7.41, 6.11], [8.26, 1.6, 1.99], [5.69, 9.52, 10.08], [2.55, 1.5, 7.06], [0.06, 6.16, 4.58], [0.13, 7.65, 11.11], [10.04, 9.41, 9.77], [0.51, 10.87, 11.26], [5.41, 4.2, 9.56], [1.48, 4.32, 1.34], [7.08, 5.9, 11.62], [0.06, 10.89, 5.97], [2.34, 3.34, 8.72], [2.41, 9.98, 2.64], [8.17, 11.76, 9.22], [3.47, 3.53, 2.46], [2.92, 7.43, 9.91], [8.46, 4.14, 10.21], [3.99, 2.09, 9.96], [5.59, 7.73, 7.12], [9.44, 4.84, 7.42], [2.43, 8.13, 1.04], [9.02, 10.47, 3.99], [7.51, 6.71, 5.89], [8.48, 8.13, 4.18], [5.5, 7.8, 11.66], [8.79, 7.43, 8.87], [9.02, 11.03, 6.94], [10.0, 10.8, 1.73], [3.87, 1.8, 0.96]]}}, "density": {"method": "It's an input.", "g_per_cm3": 2.32}, "pressure": {"method": "The static pressure at that density, in r²SCAN+rVV10 by our DFT code.", "known_error": "It was within 1.5 GPa of VASP's in 19 films. It depends on the quench, and isn't a prediction of a deposited film's stress.", "gpa": -5.6}, "thermal_conductivity": {"method": "Calculated by the harmonic theory of Allen and Feldman, in r²SCAN+rVV10 without spin, by our plane-wave PAW DFT code. That relaxed the cell's atoms again at its volume, to 0.003 eV/Å, and found its force constants by perturbation theory, at 500 eV and the k-point (¼, ¼, ¼). They were interpolated to 4×4×4 wavevectors. The long-ranged forces of the Born charges are left out in this cell, where the filled and empty levels at that k-point, which may be a defect's, lie within 0.5 eV, and the levels there are smeared by 0.05 eV. A mode's diffusivity sums its couplings to the others by the heat flux, and we gave that sum's delta function a Gaussian's standard deviation of 1.2 meV, which is four spacings of the lower half of the modes. The modes have Bose–Einstein statistics, and the structure is frozen at every temperature. Anharmonicity, the long free paths of sound waves, any electrons' heat and a film's interfaces are left out.", "known_error": "It failed its check, and can read far too low. For 17 films of silicon nitride, silicon and carbon at room temperature, it gave a median 0.7 of the measured value, and 0.4 to 1.0 for eight in ten. It told them apart no better than one constant does. Hydrogenated silicon came out at a third of the measured value, and a bulk diamond-like carbon at under a tenth. Three carbon films read 0.8 to 1.5 at room temperature, and 0.4 to 0.9 at 100 K.", "cautions": ["Some of these results are doubtful; see the notes after them."], "at_300_k_w_per_m_k": 0.753, "along_x_y_and_z_at_300_k_w_per_m_k": [0.774, 0.83, 0.656], "by_temperature_w_per_m_k": {"100 K": 0.4, "150 K": 0.561, "200 K": 0.658, "250 K": 0.716, "300 K": 0.753, "400 K": 0.795, "500 K": 0.816, "600 K": 0.828}, "notes_on_the_results": {"cautions": ["In this cell, halving or doubling the Gaussian changes the value at 100 K by 14%."]}}, "notes_on_the_results": {"remarks": ["1 of the 6 melts ended with crystallites or stacked layers, and is left out.", "The cells that count have small voids, as 2% of their volume lies over 2.5 Å from any atom."]}, "run_times": ["r²SCAN+rVV10 relaxation, perturbation theory and Allen–Feldman sums in our DFT code (100 atoms): 617 s on 16 vCPUs (AMD EPYC)."]}